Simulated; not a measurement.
{"material": "amorphous Hf₆₉Ta₃₁ oxide", "family": "amorphous high-κ oxides", "design": {"base": "Hf", "second": "Ta", "second_percent": 31, "third": null, "third_percent": 0, "fourth": null, "fourth_percent": 0, "nitrogen": 0}, "nominal_atomic_percent": {"Hf": 21.87, "O": 68.3, "Ta": 9.83}, "method": "One cell of this glass, which learned potentials quenched from the melt and DFT then relaxed. One cell's values scatter about the glass's. Springs kept the hot anions from pairing. So fast a quench leaves more disorder than a real glass has, and the composition may really crystallise or unmix. VASP then calculated the cells in r²SCAN+rVV10 at one k-point, without spin. A cell counts as relaxed if no force is over 0.15 eV/Å. A learned potential proposes how the ions follow a strain or a field, and directions in which it slides are pinned. That can leave one cell's modulus a fifth too high. The moduli are Voigt's averages, an upper bound. Neighbours are counted within 1.32 times the cation's usual distance to its three nearest anions, and their means are over the cations. The mean bond length averages each kind of bond's median. The formation energy is from the elements' crystals and molecules, whose runs had their own cutoff and k-meshes, with no correction. The electrons' responses are plain r²SCAN's. The spectrum is of independent electrons on a finer mesh, with the empty bands raised by HSE06's shift. Tauc's line is fitted where α is 30,000 to 200,000 per cm, and no gap is given where it ends well below the cells' lowest transitions. The index is at 633 nm, from ε∞ in a finite field, with that spectrum's dispersion.", "check_against_measurements": {"summary": "Against measurements on dense films and bulk glasses of oxides and oxynitrides, this method's mean error, and its root-mean-square error in a change, were: density 1% low and 5% (45 cases); Young's modulus 18% low and 21% (29 cases); index 1% high and 3% (34 cases); dielectric constant κ 3% low and 37% (76 cases); Tauc gap 13% low and 23% (31 cases, and 1 with no value). Over amorphous materials of all sorts, they were 1% high and 2% for 50 bond lengths, and 1% high and 13% for 53 coordination numbers. No formation energy or thermal conductivity was compared.", "properties": {"density": {"bar": "met", "least_change_taken_as_resolved": "12%"}, "Young's modulus": {"bar": "missed, with an error in a change of 21% (23% among films), against a bar of 11% and 64% for predicting no change", "least_change_taken_as_resolved": "26%"}, "refractive index": {"bar": "missed, with an error in a change of 4.1% among films, against a bar of 3.5% and 19% for predicting no change", "least_change_taken_as_resolved": "7%"}, "dielectric constant κ": {"bar": "missed, with an error in a change of 37% (45% among films), against a bar of 15% and 90% for predicting no change", "least_change_taken_as_resolved": "57%"}, "Tauc gap": {"bar": "missed, with an error in a change of 23%, against a bar of 9% and 39% for predicting no change", "least_change_taken_as_resolved": "26%"}, "mean bond length": {"bar": "missed, with an error in a change of 2.7% among films, against a bar of 2% and 22% for predicting no change", "least_change_taken_as_resolved": "4%"}, "mean coordination number": {"bar": "missed, with an error in a change of 13% (15% among films), against a bar of 10% and 69% for predicting no change", "least_change_taken_as_resolved": "17%"}}}, "atoms_in_the_cell": {"Hf": 22, "O": 69, "Ta": 10}, "density_g_per_cm3": 9.248, "youngs_modulus_gpa": 140.246, "mean_coordination": 6.375, "mean_bond_length_angstrom": 2.07, "formation_energy_ev_per_atom": -3.51, "static_dielectric_constant": 19.885, "refractive_index": 2.143, "tauc_gap_ev": 5.088, "bulk_modulus_gpa": 130.328, "shear_modulus_gpa": 53.097, "electronic_dielectric_constant": 4.44, "hse06_gap_between_levels_at_gamma_ev": 4.978, "failures": [], "structure_from_the_learned_potential": {"cubic_cell_side_angstrom": 10.734, "positions_angstrom": {"Hf": [[6.501, 1.92, 3.273], [7.566, 9.121, 4.056], [5.676, 3.445, 6.798], [8.569, 1.808, 6.306], [3.268, 2.181, 5.071], [9.023, 7.299, 1.691], [1.689, 7.01, 2.585], [7.879, 9.619, 7.297], [1.939, 0.389, 10.391], [3.265, 10.386, 2.814], [4.498, 0.343, 8.178], [2.794, 5.508, 6.118], [4.513, 5.034, 9.421], [0.947, 2.261, 7.473], [7.163, 1.817, 9.265], [0.063, 5.119, 4.63], [8.997, 4.634, 8.595], [9.557, 10.444, 9.706], [0.318, 7.714, 7.366], [4.874, 7.831, 1.662], [6.902, 10.002, 0.762], [7.238, 4.3, 1.09]], "O": [[8.978, 5.218, 5.447], [3.253, 1.559, 9.328], [0.607, 9.223, 6.079], [4.459, 1.806, 6.668], [6.475, 4.063, 3.105], [10.513, 6.504, 3.294], [10.351, 0.604, 3.222], [6.033, 5.604, 0.008], [8.458, 2.613, 2.095], [4.831, 6.064, 2.58], [4.342, 6.641, 5.26], [7.525, 3.085, 7.607], [2.062, 5.75, 4.188], [8.525, 5.425, 1.911], [5.648, 9.082, 4.818], [1.126, 9.352, 3.522], [9.337, 8.842, 3.141], [4.537, 9.323, 7.29], [7.038, 8.242, 2.117], [7.564, 9.366, 9.422], [1.535, 3.379, 8.96], [0.784, 5.917, 6.406], [1.125, 7.994, 9.145], [6.429, 0.523, 7.72], [10.686, 3.37, 3.627], [2.122, 0.913, 6.393], [4.395, 3.967, 4.958], [3.283, 7.602, 0.411], [8.111, 3.552, 10.125], [9.354, 6.499, 7.64], [3.548, 3.891, 0.133], [2.691, 7.477, 7.041], [8.332, 6.985, 10.465], [0.605, 3.057, 0.866], [4.959, 9.919, 1.789], [2.063, 1.177, 3.77], [3.176, 1.278, 1.181], [10.443, 5.179, 9.889], [2.573, 5.781, 9.414], [8.061, 10.69, 5.537], [6.982, 2.426, 5.176], [3.377, 8.242, 3.005], [6.838, 7.883, 7.509], [0.585, 0.659, 8.911], [1.917, 3.514, 5.98], [1.721, 5.535, 1.33], [6.995, 6.829, 4.376], [10.719, 0.53, 0.655], [9.065, 9.374, 0.746], [9.681, 9.158, 8.106], [4.64, 1.335, 3.67], [9.946, 3.291, 7.349], [10.472, 1.276, 5.824], [5.442, 3.092, 9.138], [8.754, 0.859, 8.158], [0.261, 7.914, 1.319], [7.244, 0.105, 2.767], [1.912, 9.895, 1.292], [5.541, 0.63, 10.1], [5.935, 2.509, 1.204], [8.098, 0.819, 10.698], [7.175, 5.601, 8.294], [3.134, 9.774, 9.401], [5.782, 8.415, 10.654], [4.164, 4.648, 7.467], [6.429, 5.107, 5.966], [4.775, 6.978, 8.874], [8.496, 8.233, 5.753], [3.053, 9.912, 4.929]], "Ta": [[10.26, 2.278, 2.22], [10.705, 9.751, 1.979], [4.096, 8.547, 5.673], [7.833, 6.455, 6.303], [0.963, 10.697, 5.03], [1.332, 4.541, 10.487], [6.837, 7.343, 9.426], [4.39, 2.2, 0.119], [3.011, 7.804, 9.295], [5.642, 5.45, 4.132]]}}, "structure_relaxed_by_dft": {"cubic_cell_side_angstrom": 10.709, "positions_angstrom": {"Hf": [[6.501, 1.914, 3.268], [7.554, 9.113, 4.038], [5.672, 3.438, 6.794], [8.559, 1.815, 6.297], [3.26, 2.176, 5.048], [9.016, 7.264, 1.685], [1.703, 7.003, 2.595], [7.835, 9.602, 7.266], [1.936, 0.396, 10.372], [3.273, 10.382, 2.804], [4.476, 0.347, 8.144], [2.789, 5.499, 6.121], [4.506, 5.028, 9.4], [0.952, 2.26, 7.455], [7.158, 1.812, 9.254], [0.081, 5.092, 4.628], [8.963, 4.627, 8.579], [9.543, 10.404, 9.668], [0.306, 7.697, 7.364], [4.878, 7.822, 1.672], [6.886, 9.982, 0.753], [7.218, 4.279, 1.096]], "O": [[8.964, 5.187, 5.437], [3.245, 1.561, 9.303], [0.605, 9.189, 6.061], [4.444, 1.815, 6.652], [6.454, 4.046, 3.092], [10.5, 6.478, 3.29], [10.319, 0.583, 3.22], [6.012, 5.59, 0.024], [8.433, 2.598, 2.109], [4.787, 6.044, 2.568], [4.338, 6.627, 5.261], [7.515, 3.082, 7.598], [2.07, 5.742, 4.19], [8.514, 5.393, 1.91], [5.639, 9.059, 4.802], [1.134, 9.301, 3.509], [9.317, 8.797, 3.139], [4.521, 9.309, 7.253], [7.024, 8.214, 2.105], [7.538, 9.345, 9.389], [1.551, 3.386, 8.93], [0.778, 5.902, 6.407], [1.102, 7.999, 9.147], [6.409, 0.524, 7.687], [10.661, 3.342, 3.628], [2.122, 0.911, 6.384], [4.375, 3.964, 4.94], [3.265, 7.605, 0.442], [8.097, 3.535, 10.109], [9.313, 6.488, 7.632], [3.535, 3.885, 0.126], [2.677, 7.474, 7.035], [8.317, 6.956, 10.428], [0.617, 3.039, 0.856], [4.953, 9.911, 1.774], [2.041, 1.188, 3.742], [3.166, 1.282, 1.189], [10.412, 5.175, 9.878], [2.559, 5.786, 9.395], [8.046, 10.672, 5.507], [6.961, 2.423, 5.17], [3.401, 8.241, 3.05], [6.807, 7.858, 7.477], [0.583, 0.661, 8.882], [1.898, 3.514, 5.95], [1.73, 5.52, 1.336], [6.981, 6.8, 4.341], [10.691, 0.525, 0.646], [9.055, 9.332, 0.736], [9.644, 9.132, 8.062], [4.631, 1.332, 3.656], [9.924, 3.279, 7.347], [10.454, 1.273, 5.811], [5.435, 3.089, 9.119], [8.725, 0.849, 8.136], [0.275, 7.88, 1.315], [7.237, 0.103, 2.745], [1.911, 9.875, 1.289], [5.533, 0.63, 10.068], [5.939, 2.484, 1.2], [8.096, 0.806, 10.676], [7.125, 5.571, 8.282], [3.13, 9.761, 9.379], [5.769, 8.396, 10.631], [4.154, 4.645, 7.45], [6.406, 5.094, 5.945], [4.758, 6.975, 8.859], [8.467, 8.216, 5.734], [3.041, 9.936, 4.913]], "Ta": [[10.241, 2.254, 2.21], [10.679, 9.718, 1.97], [4.066, 8.532, 5.636], [7.812, 6.433, 6.273], [0.964, 10.665, 5.011], [1.333, 4.535, 10.469], [6.816, 7.332, 9.396], [4.383, 2.195, 0.115], [2.992, 7.79, 9.288], [5.607, 5.43, 4.118]]}}, "run_times": ["melt and quench on the learned potential PET-MAD-S 1.6 (101 atoms): 3,814 s on 4 vCPUs (Intel Xeon).", "r²SCAN+rVV10 relaxation in VASP, 6 runs (101 atoms): 388 to 1,785 s each on 16 vCPUs (AMD EPYC, Intel Xeon).", "r²SCAN response to a field in VASP, 4 runs (101 atoms): 1,856 to 2,283 s each on 16 vCPUs (AMD EPYC).", "r²SCAN+rVV10 force constants in VASP, 4 runs (101 atoms): 551 to 1,343 s each on 16 vCPUs (AMD EPYC).", "r²SCAN+rVV10 elastic constants in VASP, 6 runs (101 atoms): 917 to 1,680 s each on 16 vCPUs (AMD EPYC, Intel Xeon).", "HSE06 levels in VASP, 4 runs (101 atoms): 303 to 345 s each on 16 vCPUs (AMD EPYC).", "r²SCAN optical spectrum in VASP, 4 runs (101 atoms): 822 to 1,110 s each on 16 vCPUs (AMD EPYC).", "melt and quench on the learned potential PET-MAD-S 1.6 (with VASP's single points, to correct its pressure), 5 runs (101 atoms): 4,919 to 8,548 s each on 4 vCPUs (AMD EPYC)."]}